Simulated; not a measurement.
{"formula": "Ni2GeSi", "space_group": "P2_1/m", "property": "surface energy and work function", "of": {"face": "(1 0 0)", "terminations": ["Ge, with Ni at 0.92 Å beneath it as cut", "Si, with 2 Ni at 0.96 Å beneath it as cut"]}, "method": {"name": "r²SCAN on a slab", "program": "dft", "known_error": "In our r²SCAN tests, work functions were 0.2 eV too low on average and up to 0.7 (37 faces of 16 crystals), and five elements' mean surface energies within 21% of measurement; compounds' are untested."}, "notes": ["The slab has no spin, so any moment that Ni would take up at the face is left out.", "The surface stress is rough: in our test on one face of a metal, it went from 0.8 to 1.9 N/m with the mesh and the thickness.", "The slab's two sides differ, so its energy and stress are their means, and any pair of numbers is in the order of the terminations.", "The slab is bare and stoichiometric. A learned potential (PET-OMat) chose its cut and starting positions, from which r²SCAN relaxed it, with its middle held. A reconstruction may have been missed, and no other thickness was tried."], "structure": {"cell": {"a": 5.214, "b": 3.381, "c": 5.72, "beta": 90.08}, "sites": [["Ni", "2e", 0.001, 0.25, 0.2977], ["Ni", "2e", 0.5109, 0.25, 0.1806], ["Ge", "2e", 0.6874, 0.25, 0.588], ["Si", "2e", 0.1834, 0.25, 0.9211]], "relaxed_in": "r²SCAN", "starting_structure": "an ordered model of a disordered alloy, made by putting other elements into a structure from the Materials Project or the Crystallography Open Database and relaxing it with the learned potential PET-OMat", "slab": {"atoms": 24, "thickness_A": 15.6, "surface_cell": {"a": 3.38, "b": 5.72, "gamma": 90.0}}}, "values": {"mean_surface_energy_J_per_m2": 2.13, "work_function_eV": [4.71, 4.94], "mean_tensile_surface_stress_averaged_over_directions_N_per_m": 2.2, "outer_atoms_move_out_from_slab_middle_A": [{"Ge": -0.02}, {"Si": -0.15}]}, "ground_state": {"method": "r²SCAN", "program": "dft", "energy_above_hull_meV_per_atom": 33, "magnetic_order": "none"}, "notes_on_the_results": {"notes": ["The cut breaks 15.5 Ni–Ge (2.33 to 2.43 Å), 15.5 Ni–Si (2.26 to 2.40 Å) and 10.3 Ni–Ni (2.64 to 2.74 Å) bonds per nm², for the two new faces together.", "Another cut of this face gives 2.01 J/m², as the mean of its two sides.", "Another cut of this face gives 2.13 J/m²."]}, "run_times": {"this_property": ["The learned potential PET-OMat, first guess at the structure, which DFT may not use (8 atoms): 8 s on 4 vCPUs (Intel Xeon).", "The learned potential PET-OMat, screening and relaxations of candidate slabs, 3 runs (at most 112 atoms): from 53 s (1 face) to 4.3 min (14 faces) on 16 vCPUs (Intel Xeon), summing to 6.1 min.", "r²SCAN relaxation in a fixed cell, 5 runs (cell with vacuum): from 19 s (24 atoms, 55 k-points, 5 steps) to 89 s (48 atoms, 36 k-points, 6 steps) on 16 vCPUs (AMD EPYC), summing to 4.3 min.", "r²SCAN single point, 9 runs: from 14 s (8 atoms, 1,904 k-points) to 1.8 min (48 atoms, 81 k-points, cell with vacuum) on 16 vCPUs (AMD EPYC), summing to 6.9 min.", "Together these used 4.6 vCPU-hours.", "These runs were for 5 cuts of its faces together."]}}